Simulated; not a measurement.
{"formula": "YGa2", "space_group": "P6/mmm", "property": "vacancy", "of": {"defect": "Ga vacancy", "charge": 0}, "method": {"name": "r²SCAN supercell, relaxed in a fixed cell", "program": "dft", "known_error": "In 25 pure metals the vacancy's energy was 0.3 eV from the measured one on average and up to 1.1 eV off; no alloy or metallic compound was checked, and of magnetic compounds only two oxides, whose O vacancies were 0.3 and 0.9 eV too high."}, "notes": ["It is in a supercell of 48 atoms that repeats every 11.0 Å.", "Its cell was run without spin, so no moment was looked for.", "In the compound the chemical potential of Ga is at most its element's, and wherever it is lower, the vacancy costs less by as much."], "caution": "The crystal's structure or ground state is in some doubt; see the notes after the results.", "structure": {"cell": {"a": 4.176, "c": 4.135}, "sites": [["Y", "1a", 0, 0, 0], ["Ga", "2d", "1/3", "2/3", 0.5]], "relaxed_in": "r²SCAN", "starting_structure": "a measured one from the Crystallography Open Database"}, "values": {"formation_energy_with_its_atom_put_in_its_element_eV": 1.97, "the_same_with_no_atom_moved_eV": 2.19, "element_as": "α-Ga (space group Cmce)", "change_of_net_moment_muB": null}, "ground_state": {"method": "r²SCAN", "program": "dft", "energy_above_hull_meV_per_atom": 0, "magnetic_order": "none"}, "notes_on_the_results": {"notes": ["Relaxing moves the nearest atoms: 3 Ga by 0.18 Å inwards on average.", "A learned potential (PET-OMat) gave DFT its first guess, and found no other low minimum by pushing the atoms around this vacancy.", "The remaining notes are on the crystal's structure and ground state.", "Learned potentials relaxed some other structures of this formula and put them higher, and DFT didn't calculate them, so one may still be lower."]}, "run_times": {"this_property": ["The learned potential PET-OMat, relaxations of a supercell with a vacancy (47 atoms, 1 defect position): 39 s on 16 vCPUs (AMD EPYC).", "r²SCAN relaxation in a fixed cell, 2 runs (16 k-points): 33 s (48 atoms, 4 steps) and 41 s (47 atoms, 5 steps) on 16 vCPUs.", "r²SCAN single point, 2 runs (3 atoms): 6 s (256 k-points) and 11 s (2,304 k-points) on 4 vCPUs.", "r²SCAN single point, 2 runs (47 atoms): 20 s (16 k-points) and 91 s (144 k-points) on 16 vCPUs (AMD EPYC).", "Together these used 61 vCPU-minutes.", "Its runs, timed or not, include those on the perfect crystal, but not any shared ones behind its element's energy."]}}